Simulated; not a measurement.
{"formula": "BaP", "space_group": "P-62m", "property": "lattice thermal conductivity", "of": {"temperature_K": 600}, "method": {"name": "the phonons' Boltzmann equation with three-phonon, four-phonon and isotope scattering, and wave-like tunnelling between branches, on forces from r²SCAN+rVV10", "program": "The DFT code, phono3py 4.13 and FourPhonon 1.3, with our own scripts for the force constants", "known_error": "In our tests near 300 K, some in PBEsol, crystals that were too anharmonic for this method or had imaginary modes came out at 0.3 to 4 times the measured value."}, "notes": ["An element's sites are numbered in the order in which the structure lists them.", "Wavevectors q are in the reciprocal axes of the conventional cell."], "caution": "Some of these results are doubtful; see the notes after them.", "structure": {"cell": {"a": 8.471, "c": 6.382}, "sites": [["Ba", "3f", 0.3006, 0, 0], ["Ba", "3g", 0.6375, 0, 0.5], ["P", "2e", 0, 0, 0.3252], ["P", "4h", "1/3", "2/3", 0.1799]], "relaxed_in": "r²SCAN+rVV10", "starting_structure": "a calculated one from the Open Quantum Materials Database"}, "values": {"conductivity_W_per_m_K": null}, "ground_state": {"method": "r²SCAN+rVV10", "program": "dft", "energy_above_hull_meV_per_atom": 3, "magnetic_order": "none"}, "notes_on_the_results": {"notes": ["The conductivity isn't settled, since in displacements as large as thermal motion's at 600 K the cubic forces are 33.2% of the harmonic ones, and we trust force constants of the lattice at rest only up to 30%. The fitted force constants give no imaginary phonon.", "Its phonons' widths are on average 9.7% of their frequencies, where we trust this perturbation theory only up to 8%. Without four-phonon scattering, whose calculated rates are unsure once they are so high, the mean width would be 5.4%. The solution itself came to 1.29 W/(m K), as a mean over directions. That and the figures below may be far off, and count as no values. In our tests, crystals that were too anharmonic mostly came out at 0.4 to 0.9 times their measured conductivities, but CuI at 4 times. The force constants were fitted to the forces in 90 randomly displaced supercells, with Born charges found by perturbation theory with r²SCAN.", "By direction, the solution came to 1.27 W/(m K) in the plane of a and b, and 1.33 along c.", "The heat capacity is 1.24 MJ/(m³ K). In displacements as large as classical thermal motion's, the cubic forces are 33% of the harmonic ones. The strongest bonds set that figure, which says little of a loosely held atom. Over all the modes, most of which carry little heat, the phonons' widths are on average 9.7% of their frequencies, and would be 5.4% without four-phonon scattering. Four-phonon collisions make 9% of the scattering of those that carry the heat.", "Half of the heat is carried by phonons below 37 cm⁻¹, and nine tenths below 87, in a spectrum that reaches 437 and whose widest gap runs from 241 to 365. Half is carried by free paths of over 18 nm, in modes that hold 1.1% of the heat capacity. Half is carried by phonons that are faster than 2.0 km/s, and half by those that live longer than 7.7 ps. These medians follow whichever modes still carry the heat, so more scattering can raise them.", "By frequency, in steps of 20 cm⁻¹ from zero, the shares of the heat are 24, 32, 22, 10, 5 and 4%, with 3% above 120. By branch, counted from the lowest at each wavevector, the first 6 carry 33, 18, 25, 3, 3 and 2%, and the other 30 together 16%.", "These are the 8 modes with the largest shares of the heat on this mesh of 891 wavevectors, each with its number of equivalent wavevectors, its frequency, speed and lifetime, and their joint share: branch 1 at q = (1/9, 0, 1/11), ×12, 14 cm⁻¹, 2.0 km/s, 73 ps, 5.6%; branch 1 at q = (1/9, 0, 0), ×6, 10 cm⁻¹, 1.9 km/s, 110 ps, 4.9%; branch 3 at q = (1/9, 0, 0), ×6, 19 cm⁻¹, 3.8 km/s, 24 ps, 3.9%; branch 3 at q = (1/9, 0, 1/11), ×12, 28 cm⁻¹, 3.9 km/s, 11 ps, 3.3%; branch 3 at q = (0, 0, 1/11), ×2, 19 cm⁻¹, 3.9 km/s, 42 ps, 2.5%; branch 2 at q = (1/9, 0, 1/11), ×12, 15 cm⁻¹, 2.2 km/s, 27 ps, 2.5%; branch 3 at q = (1/9, 1/9, 0), ×6, 33 cm⁻¹, 3.7 km/s, 18 ps, 2.2%; branch 2 at q = (1/9, 0, 0), ×6, 12 cm⁻¹, 2.3 km/s, 29 ps, 1.8%. The modes nearest Γ also stand for the longer waves that the mesh misses, so their shares, and those of the lowest frequencies, depend on the mesh.", "It would be 15% higher without four-phonon scattering, the same with one isotope of each element, and the same by relaxation times, which treat every collision as resisting the flow. Tunnelling between modes gives 13% of it, or 0.17 W/(m K), which is left out of the shares of the heat above. Our own correction for the longest sound waves, which phono3py's mesh samples poorly, gives 10% of the conductivity. In grains of 100 nm, whose walls scatter every phonon, it is 1.01 W/(m K), or 78% as much. That includes 0.17 W/(m K) of tunnelling, which was calculated again with the walls' scattering added to the modes' widths. Of the heat in those grains, tunnelling aside, half is carried below 42 cm⁻¹ and nine tenths below 97, and the lowest three branches carry 69%. With tunnelling, the conductivity within such a grain is 0.99 W/(m K) along a, 0.99 along b and 1.06 along c. Tunnelling isn't calculated again for the mean values without four-phonon scattering and with one isotope of each element, but is held at 0.17 W/(m K).", "By the fitted force constants, the lowest optical mode at Γ is 73 cm⁻¹, moving the atoms mostly along c, with 91% of its kinetic energy on Ba (47% on Ba1 and 44% on Ba2); and the lowest mode of the waves that double the cell, at M, is 46 cm⁻¹, moving the atoms mostly perpendicular to c, with 83% of its kinetic energy on Ba (42% on Ba2 and 41% on Ba1) and 17% on P (15% on P2). A mode can be low because its atoms are heavy, so these shares needn't show which atom is held most loosely.", "At 600 K its phonons are strongly damped. Heat then also shifts their frequencies, which is left out, and can change the value by a third or more.", "A separate calculation of its harmonic spectrum, by frozen waves, found no imaginary mode at its own wavevectors.", "The remaining notes are on the crystal's structure and ground state.", "At its size, the gap in r²SCAN+rVV10 is typically 20 to 40% too narrow, by our tests, and can be under half the real one."]}, "run_times": {"this_property": ["Drawing of randomly displaced supercells: 1 s on 4 vCPUs (AMD EPYC).", "r²SCAN+rVV10 single point, 94 runs: from 7 s (48 atoms, 4 k-points) to 28 s (60 atoms, 2×2×2 k-mesh) on 16 vCPUs (AMD EPYC), summing to 21 min.", "r²SCAN DFPT permittivity and Born charges with their ground state (12 atoms, 80 k-points, further k-points of its own for the field's response): 26 s on 16 vCPUs (AMD EPYC).", "phono3py and FourPhonon, phonon Boltzmann transport with three-phonon scattering and randomly sampled four-phonon processes, after a fit of force constants to given forces (12 atoms, 891 three-phonon q-points): 3.8 min on 16 vCPUs (Intel Xeon).", "Together these used 6.8 vCPU-hours."]}}